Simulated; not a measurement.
{"formula": "BiSnSbO6", "space_group": "P312", "property": "point defect", "of": {"defect": "W on Sb's site"}, "method": {"name": "r²SCAN supercell at one k-point, searched from several starting structures in PBEsol, relaxed in VASP, given its energies by single points in our DFT code, corrected for its size, and set against HSE06's band edges", "program": "VASP 6.6.1 for the supercells' structures, with our DFT code for their energies, our DFT code for the band edges and the permittivity, and pydefect 0.10.1 for the correction", "known_error": "Twenty donors' levels were 0.15 eV from measured ones on average, but the seven deeper than 0.1 eV were 0.4 off and the worst 1.4; formation energies were 0.5 eV off for Schottky and Frenkel pairs, nearly all in halides, and a like calculation of neutral oxygen vacancies was 0.8 eV off. All those tests but the oxygen vacancies' had VASP's energies for the supercells, and not our DFT code's. The cells weren't relaxed again in our DFT code, which would usually change the energies only slightly."}, "notes": ["Charges from +1 to −1 were calculated, in a supercell of 72 atoms whose images lie 9.9 Å apart. There, at one mean-value k-point, away from Γ, VASP relaxed ten defect structures with PBEsol, and then, with r²SCAN, the best at each charge that the defect held. A relaxation stops, often at its first step in the second functional, once it is predicted to gain under 4 meV more in the first or 8 meV in the second, and that gain is counted. One that runs out of steps may have up to 50 meV left. The size correction (after Kumagai and Oba) uses a static permittivity of 23 to 25 by axis.", "Where W has a partly filled d or f shell, its levels are less sure, since r²SCAN misplaces such a shell.", "Only the nearest neighbours are listed, so longer bonds may be left out. In such a compound of Bi, HSE06's gap may be too wide as well as too narrow, and the levels' depths err with it. The edges' error also passes into the formation energies of charged states, and of those with a shallow or localised carrier.", "Spin–orbit coupling is left out, though it is strong in the 5d shell of W, so any level or spin that involves that shell is less sure.", "The remaining notes are on the crystal's structure and ground state.", "With spin–orbit coupling a gap in r²SCAN is usually too narrow, so it needn't be nearer the real one than the gap without."], "caution": "Some of these results are doubtful; see the notes after them.", "structure": {"cell": {"a": 5.357, "c": 4.965}, "sites": [["Bi", "1a", 0, 0, 0], ["Sn", "1d", "1/3", "2/3", 0.5], ["Sb", "1f", "2/3", "1/3", 0.5], ["O", "6l", 0.3697, 0.01, 0.2791]], "relaxed_in": "r²SCAN", "starting_structure": "a calculated one, made by putting other elements into a structure from the Materials Project or the Crystallography Open Database and relaxing it with the learned potential PET-OMat"}, "values": {"host_band_gap_eV": 3.45, "stable_charges": [1, 0], "further_charges_may_be_stable": true, "transition_levels": [{"charges": "+1/0", "above_valence_band_eV": null, "below_conduction_band_eV": null}], "formation_energy_with_fermi_level_at_valence_band_top_eV": {"+1": -1.24, "0": null, "-1": 4.78}, "formation_energy_with_fermi_level_in_mid_gap_eV": 0.48, "growth_for_these_energies": {"favours_the_defect": "most", "chemical_potentials_from_elements_at_0_K_eV": {"W": -3.39, "Sb": -0.45}, "in_equilibrium_with": ["the phases into which the crystal would decompose, in its place", "solid BiSbO₄ from the Materials Project", "solid BiSb₃O₈ from our own calculations", "solid Bi₂WO₆ from the Materials Project"]}, "unpaired_electrons": {"+1": 0, "0": 1}}, "ground_state": {"method": "r²SCAN", "program": "our DFT code", "energy_above_hull_meV_per_atom": 30, "magnetic_order": "none"}, "notes_on_the_results": {"notes": ["Aligned by the mean electrostatic potential, HSE06's valence-band top lies 0.48 eV below r²SCAN's, and its conduction-band bottom 0.21 eV above r²SCAN's, whose gap is 2.76 eV with the supercell's settings. These values leave out spin–orbit coupling, which narrows the ground state's gap by 0.39 eV. Unless it is said below, a deep level stays put while those edges move, so its depth changes by that edge's shift.", "The formation energies and levels are from single points in our DFT code with r²SCAN, at the same k-point, on the structures that VASP relaxed: the perfect cell's and the defect's at charges of +1, 0 and −1, and also as the trapped electron distorts it. The elements' energies are our DFT code's too, as the chemical potentials are. The structures, the spins, the orbitals that decide which states count and the relaxation that follows a capture are VASP's. So are r²SCAN's own gap and band edges above.", "It isn't known whether the defect can turn negative.", "At a charge of +1, it has 6 O at 1.94 Å, where Sb had 6 O at 1.99 Å. At a charge of 0 the defect has the localised electron. 70% of its orbital is on one W, with 12% in all on two O nearby. The W's 6 bonds to O, of 1.94 Å, change by between −0.03 and +0.13 Å.", "These energies put the crystal 30 meV per atom above its competing phases of other formulas, which is within the functional's error, so it is taken as level with them, which narrows the chemical potentials' range or fixes them.", "The following capture's numbers are only for information, and aren't settled, since the energy of one of its two charges isn't. At a charge of 0 the defect can capture a hole from the valence-band top, which frees 2.35 eV. The atoms then move, by 2.5 amu^½ Å in mass-weighted distance, and give 0.84 eV to phonons, so the emission peaks at 1.51 eV. Of that relaxation, 0.35 eV is the correction for the cell's size, mostly for the ions' polarisation beyond it. The motion and its forces are only those within the cell. By the forces that set off that motion, the phonons' mean energy is 69 meV, and so the Huang–Rhys factor is 12. That makes the band 0.57 eV wide at half its height in the cold, and 0.61 eV at 300 K. The two states' parabolas cross 0.69 eV up, which is the classical barrier to capture without light. Any error in HSE06's gap passes into these energies.", "At a charge of 0 the electron settles deeply on W, whose empty d levels r²SCAN may put far too low, so that charge's energy and levels aren't settled.", "These numbers aren't settled, and are only for information. With the Fermi level at the valence-band top, the formation energy came out at 1.11 eV at a charge of 0. A localised carrier's energy is from an orbital of the distorted cell without it, and moves with its band edge from r²SCAN to HSE06. Counted from the valence-band top, the runs put the level (+1/0) at 2.35 eV.", "O₂ is taken as no richer than at 1000 K and 1 bar, and all else is at 0 K. With the Fermi level less than 1.24 eV above the valence-band top its energy is below zero, so it would form until it had pushed the Fermi level back.", "Another form of this crystal is 1 meV per atom lower, so this one may be unstable to a distortion that this supercell can't hold.", "The remaining notes are on the crystal's structure and ground state.", "Without spin–orbit coupling, a wide gap in r²SCAN of an oxide of Bi is typically within about 10% of the measured edge of absorption."]}, "run_times": {"this_property": ["Our DFT code, r²SCAN single point (9 atoms, 96 k-points): 7 s on 4 vCPUs (AMD EPYC).", "Our DFT code, HSE06 single point with band energies (9 atoms, 96 k-points, bands at 2 k-points): 46 s on 16 vCPUs (Intel Xeon).", "Our DFT code, r²SCAN single point with band energies (9 atoms, 150 k-points, bands at 4 k-points): 14 s on 4 vCPUs (Intel Xeon).", "Our DFT code, r²SCAN DFPT Γ-point phonons, permittivity and Born charges with their ground state (9 atoms, 96 k-points, further k-points of its own for the field's response): 39 s on 16 vCPUs (Intel Xeon).", "pydefect, finite-size charge corrections, 19 runs: 2 to 6 s each on 4 vCPUs (AMD EPYC), summing to 68 s.", "Our DFT code, r²SCAN single point, 5 runs (72 atoms, 1 k-point): from 16 s to 47 s (spin-polarised) on 4 vCPUs (Intel Xeon), summing to 2.7 min.", "Our DFT code, r²SCAN single point with band energies (9 atoms, 150 k-points, bands at 18 k-points): 10 s on 4 vCPUs (Intel Xeon).", "Its runs, timed or not, include those on the perfect crystal, and any on an element, but not those behind its hull of competing phases."]}}